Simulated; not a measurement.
{"reaction": "Y(dmap)3 + H2O → Y(OH)(dmap)2 + Hdmap", "what": "Exchange of dmap in tris(1-dimethylamino-2-propoxo)yttrium with H2O, in the gas", "ligands": {"dmap": "1-dimethylamino-2-propoxo", "OH": "hydroxo"}, "about": "Each species is calculated as one uncharged molecule in vacuum, in its lowest form found, whatever its form in a real solid, liquid or vapour. Molecules are chosen to fill series, and some have never been made.", "series": ["Exchange of dmap in M(dmap)3 with H2O, in the gas", "Exchange of X in YX3 with H2O, in the gas"], "method": {"program": "The DFT code, in Gaussian basis sets, with all electrons and scalar relativity (X2C).", "structures": "Shapes, conformers and spins were searched with the learned potential OrbMol-v2. The lowest few of each spin were then relaxed in PBE0-D3(BJ), which also gave the harmonic vibrations. That used x2c-TZVPPall on C and H, and the energies' basis on other atoms.", "energies": "Single points on those structures, each with a search for lower electronic states, in x2c-TZVPPall (quadruple zeta from K on) with added diffuse functions, and with no counterpoise correction. Open shells are unrestricted, and so is a singlet where that lowers it. Each species has the spin that is lowest in ωB97M-V, which is the main method. ωB97M(2) is a double hybrid.", "thermal_terms": "An ideal gas at 1 bar, of rigid rotors with PBE0-D3(BJ)'s unscaled harmonic vibrations. The entropy of modes under about 100 cm⁻¹ is damped by Grimme's formula. Only one conformer counts, so entropies and free energies of floppy molecules are rough. All the methods share these terms, and the spin–orbit shift.", "charges_and_bond_orders": "Intrinsic charges and spin populations come from the DFT code's own form of intrinsic atomic orbitals, and bond orders are Wiberg–Mayer indices in similar orbitals.", "spin_orbit_coupling": "Its shift is that of self-consistent two-component PBE0, in a triple-zeta basis with spin–orbit core potentials on heavy atoms. A light degenerate radical has its first-order lowering instead, and a free F, Cl or Br atom has its hydride's shift plus that lowering (an atom's from the DFT code's built-in PBE atom)."}, "check_against_measurements": "This reaction counts as unchecked, as the check had too few cases like it. On 30 measured exchange enthalpies (nearly all the mean, per ligand, of replacing all of a centre's halides, methyls or hydrides with HF or water), ωB97M-V is off by a mean of 5 kJ/mol (11%), and passes the marks that were set beforehand.", "check_of_the_search": "Of 139 random reactions that were searched again, with 2.5 times the effort and other random starts, 0 of 263 species and 2 of 32 saddles came out over 4 kJ/mol lower. The largest fall in a barrier was 41 kJ/mol (13%). The reaction enthalpies moved by a mean of 0.1 kJ/mol (0.04%). That leaves out 1 whose repeat hadn't ended.", "products_less_reactants": {"enthalpy_at_298_K_kJ_per_mol": {"ωB97M-V": 47.1, "PBE0-D3(BJ)": 42.2, "r²SCAN-D4": 42.9, "ωB97M(2)": 46.8}, "agreement": "The 4 values agree on its sign. They span 5 kJ/mol, or 10% of ωB97M-V's.", "its_parts_kJ_per_mol": {"ωB97M-V electronic energy": 46.9, "spin–orbit shift": 0.0, "PBE0-D3(BJ) zero-point energy": 2.4, "heating to 298 K": -2.2}, "PBE0-D3(BJ)_entropy_at_298_K_J_per_mol_K": 67, "ωB97M-V_Gibbs_energy_at_1_bar_kJ_per_mol": {"298 K": 27, "500 K": 13, "700 K": -2}, "D3(BJ)_dispersion's_part_of_PBE0's_value_kJ_per_mol": 28.7}, "barrier": {"path": "One step, in the reactant's spin, in which one molecule of the co-reactant binds to the centre, and passes a hydrogen to the leaving ligand's donor atom. No other mechanism was searched, and one may be faster. Any complex of the two reactants isn't calculated here. Where a Lewis acid meets a base such as NH3 or H2O, the barrier from their complex can be higher by 100 kJ/mol or more.", "search": "It's the lowest found in 32 tries with the learned potential OrbMol-v2, refined in PBE0-D3(BJ). Only the potential's own saddle, which lies close by, was followed downhill to both sides.", "check_against_measurements": "This kind of step is unchecked, as the check had no such case. A check on 9 measured activation energies (of β-hydride elimination from alkyls of B, Al and Ga, and of the decay of SiH4, Si2H6 and GeH4) missed its marks, as only 5 gave a saddle in PBE0. With ωB97M-V added for such saddles, 9 of the same cases give one, and ωB97M-V is off by a mean of 10 kJ/mol (6.3%), and most on Si2H6, whose saddle lies under its products. Its changes between like molecules are 83% off, and too few are clear for a verdict.", "notes": ["The saddle lies below the separate reactants, which first bind to each other.", "In enthalpy the saddle lies below the separate products, so parting those takes more than this barrier."], "from_the_separate_reactants_to_the_saddle_without_tunnelling": {"enthalpy_at_298_K_kJ_per_mol": {"ωB97M-V": -58.9, "PBE0-D3(BJ)": -55.8, "r²SCAN-D4": -62.8, "ωB97M(2)": -55.4}, "agreement": "The 4 values agree on its sign. They span 7 kJ/mol, or 13% of ωB97M-V's.", "its_parts_kJ_per_mol": {"ωB97M-V electronic energy": -54.6, "spin–orbit shift": 0.0, "PBE0-D3(BJ) zero-point energy": 1.8, "heating to 298 K": -6.1}, "PBE0-D3(BJ)_entropy_at_298_K_J_per_mol_K": -168, "ωB97M-V_Gibbs_energy_at_1_bar_kJ_per_mol": {"298 K": -9, "500 K": 25, "700 K": 57}, "D3(BJ)_dispersion's_part_of_PBE0's_value_kJ_per_mol": -14.0}, "saddle_in_PBE0-D3(BJ)": {"imaginary_wavenumber_cm⁻¹": 393, "breaking": [{"bond": "O–H", "length_Å": 1.304, "order": 0.34}, {"bond": "Y–O", "length_Å": 2.385, "order": 0.3}], "forming": [{"bond": "O–H", "length_Å": 1.124, "order": 0.49}, {"bond": "Y–O", "length_Å": 2.337, "order": 0.38}], "moving_hydrogen's_intrinsic_charge_e": 0.37, "centre's_intrinsic_charge_e": 1.31, "atoms_Å": "Y 0.000 0.000 0.000; O -0.031 1.989 -0.750; C 0.948 2.957 -0.745; C 0.375 4.355 -0.567; C 1.956 2.661 0.364; N 2.343 1.250 0.377; C 3.157 0.929 -0.789; C 3.093 0.926 1.581; H 1.493 2.960 -1.708; H -0.151 4.432 0.388; H 1.156 5.120 -0.596; H -0.342 4.562 -1.363; H 2.844 3.310 0.285; H 1.477 2.877 1.325; H 2.605 1.140 -1.704; H 3.406 -0.130 -0.779; H 4.083 1.523 -0.799; H 3.279 -0.147 1.615; H 4.050 1.467 1.616; H 2.513 1.193 2.462; O 1.406 -1.695 -0.917; C 0.888 -2.580 -1.876; C 0.804 -4.000 -1.357; C -0.487 -2.098 -2.347; N -0.559 -0.641 -2.410; C 0.391 -0.077 -3.358; C -1.908 -0.205 -2.750; H 1.575 -2.568 -2.732; H 0.416 -4.674 -2.124; H 1.790 -4.355 -1.054; H 0.135 -4.050 -0.493; H -1.251 -2.415 -1.631; H -0.726 -2.551 -3.322; H 0.317 1.010 -3.322; H 0.184 -0.417 -4.383; H 1.407 -0.366 -3.093; H -2.605 -0.606 -2.015; H -1.947 0.884 -2.711; H -2.192 -0.538 -3.759; O -1.943 -0.837 0.236; C -2.746 -0.824 1.353; C -3.346 -2.192 1.638; C -1.940 -0.351 2.562; N -1.099 0.803 2.235; C -0.203 1.082 3.345; C -1.917 1.975 1.946; H -3.591 -0.124 1.211; H -2.547 -2.924 1.788; H -3.983 -2.183 2.527; H -3.946 -2.516 0.787; H -2.598 -0.116 3.415; H -1.271 -1.159 2.873; H 0.459 0.230 3.503; H -0.757 1.284 4.273; H 0.403 1.961 3.118; H -2.564 2.228 2.798; H -1.271 2.822 1.721; H -2.536 1.793 1.070; O 1.087 -1.525 1.399; H 1.333 -1.925 0.181; H 0.635 -2.189 1.915"}}, "rates": {"method": "Transition-state theory for this one path, with no tunnelling or recrossing, for a free precursor molecule in 100 Pa of the co-reactant. It's capped where the step or its reverse would outrun the collisions of hard spheres 5 Å across. Where the two bind by over about 90 kJ/mol, most of the precursor can be held as their complex, and reacts more slowly than this. It's the forward rate alone, in the high-pressure limit, so a small molecule at a reactor's pressure can be far slower, and a surface far faster. The rates aren't checked against measurements, and an error of 10 kJ/mol changes one 8-fold at 300 °C. The methods share their entropies, whose error can be tenfold too, and isn't in the spread.", "200 °C": {"log10_of_the_rate_per_s": {"ωB97M-V": 5.0, "PBE0-D3(BJ)": 5.6, "r²SCAN-D4": 5.5, "ωB97M(2)": 5.1}, "spread_across_methods_in_powers_of_ten": 0.5, "in_ωB97M-V": {"set_by": "the products' parting", "ΔH_kJ_per_mol": 47, "log10_of_the_prefactor_of_exp(−ΔH/RT)_per_s": 10.2}}, "300 °C": {"log10_of_the_rate_per_s": {"ωB97M-V": 5.9, "PBE0-D3(BJ)": 6.4, "r²SCAN-D4": 6.3, "ωB97M(2)": 5.9}, "spread_across_methods_in_powers_of_ten": 0.4, "in_ωB97M-V": {"set_by": "the products' parting", "ΔH_kJ_per_mol": 47, "log10_of_the_prefactor_of_exp(−ΔH/RT)_per_s": 10.2}}, "400 °C": {"log10_of_the_rate_per_s": {"ωB97M-V": 6.0, "PBE0-D3(BJ)": 5.8, "r²SCAN-D4": 6.3, "ωB97M(2)": 5.8}, "spread_across_methods_in_powers_of_ten": 0.6, "in_ωB97M-V": {"set_by": "the saddle", "ΔH_kJ_per_mol": -58, "log10_of_the_prefactor_of_exp(−ΔH/RT)_per_s": 1.5}}}, "species": [{"species": "Y(dmap)3", "name": "tris(1-dimethylamino-2-propoxo)yttrium", "formula": "C15H36N3O3Y", "spin": "singlet", "starts_relaxed": {"by the learned potential": 32, "by DFT, until clearly higher": 2}, "in_PBE0-D3(BJ)": {"bonds_to_the_centre": [{"ligand": "dmap", "count": 1, "binds": "by 2 of its 2 possible donor atoms", "distances_Å": {"Y–O": 2.124, "Y–N": 2.67}, "sum_of_those_bonds'_orders": 0.9, "ligand's_intrinsic_charge_e": -0.44}, {"ligand": "dmap", "count": 1, "binds": "by 2 of its 2 possible donor atoms", "distances_Å": {"Y–O": 2.143, "Y–N": 2.513}, "sum_of_those_bonds'_orders": 0.93, "ligand's_intrinsic_charge_e": -0.43}, {"ligand": "dmap", "count": 1, "binds": "by 2 of its 2 possible donor atoms", "distances_Å": {"Y–O": 2.119, "Y–N": 2.61}, "sum_of_those_bonds'_orders": 0.94, "ligand's_intrinsic_charge_e": -0.42}], "angles_degrees": {"N–Y–N": [92, 120, 138], "N–Y–O": [68, 70, 71, 86, 88, 132, 150], "O–Y–O": [107, 114, 132]}, "centre's_charge_e": {"intrinsic": 1.29, "Bader": 2.21}, "dipole_moment_D": 3.08, "highest_filled_level_eV": -6.28, "orbital_gap_eV": 5.95, "zero_point_energy_kJ_per_mol": 1356.0, "entropy_at_298_K_J_per_mol_K": 747, "strongest_harmonic_infrared_bands_[cm⁻¹,km/mol]": [[968, 179], [1185, 308], [2988, 217], [2994, 272], [3108, 174]], "atoms_Å": "Y 0.000 0.000 0.000; O 0.608 1.956 -0.563; C 1.772 2.643 -0.316; C 1.516 4.111 -0.011; C 2.511 1.992 0.854; N 2.508 0.530 0.749; C 3.252 0.082 -0.424; C 3.107 -0.057 1.934; H 2.440 2.610 -1.198; H 0.862 4.201 0.859; H 2.445 4.654 0.187; H 1.015 4.579 -0.859; H 3.543 2.372 0.936; H 1.988 2.252 1.781; H 2.824 0.517 -1.325; H 3.180 -1.003 -0.499; H 4.308 0.382 -0.363; H 3.078 -1.144 1.860; H 4.155 0.254 2.053; H 2.561 0.256 2.825; O 0.731 -1.940 -0.543; C 0.411 -2.602 -1.710; C 0.026 -4.050 -1.454; C -0.743 -1.881 -2.415; N -0.545 -0.430 -2.415; C 0.567 -0.036 -3.268; C -1.757 0.271 -2.822; H 1.278 -2.616 -2.398; H -0.222 -4.577 -2.380; H 0.853 -4.572 -0.971; H -0.840 -4.094 -0.787; H -1.664 -2.074 -1.856; H -0.887 -2.255 -3.441; H 0.725 1.038 -3.173; H 0.369 -0.283 -4.321; H 1.476 -0.551 -2.961; H -2.564 0.025 -2.134; H -1.582 1.347 -2.770; H -2.046 0.008 -3.849; O -2.085 0.080 0.367; C -2.782 -0.622 1.323; C -3.987 -1.344 0.739; C -1.852 -1.634 1.988; N -0.548 -1.049 2.326; C 0.336 -2.112 2.787; C -0.685 -0.017 3.345; H -3.165 0.063 2.103; H -3.663 -2.052 -0.029; H -4.547 -1.891 1.502; H -4.656 -0.620 0.272; H -2.312 -2.076 2.887; H -1.657 -2.444 1.278; H 0.531 -2.797 1.961; H -0.109 -2.666 3.627; H 1.282 -1.692 3.123; H -1.145 -0.411 4.263; H 0.298 0.380 3.601; H -1.303 0.799 2.970"}}, {"species": "H2O", "name": "water", "formula": "H2O", "smiles": "O", "spin": "singlet"}, {"species": "Y(OH)(dmap)2", "name": "bis(1-dimethylamino-2-propoxo)(hydroxo)yttrium", "formula": "C10H25N2O3Y", "spin": "singlet", "starts_relaxed": {"by the learned potential": 32, "by DFT, until clearly higher": 3}, "in_PBE0-D3(BJ)": {"bonds_to_the_centre": [{"ligand": "OH", "count": 1, "distances_Å": {"Y–O": 2.056}, "bond_order": 0.87, "relaxed_force_constant_N_per_m": 262, "ligand's_intrinsic_charge_e": -0.51}, {"ligand": "dmap", "count": 2, "binds": "by 2 of its 2 possible donor atoms", "distances_Å": {"Y–O": 2.119, "Y–N": 2.512}, "sum_of_those_bonds'_orders": 0.95, "ligand's_intrinsic_charge_e": -0.41}], "angles_degrees": {"N–Y–N": [146], "N–Y–O": [72, 89, 107], "O–Y–O": [115, 122, 123]}, "centre's_charge_e": {"intrinsic": 1.34, "Bader": 2.23}, "dipole_moment_D": 0.27, "highest_filled_level_eV": -6.45, "orbital_gap_eV": 6.19, "zero_point_energy_kJ_per_mol": 935.5, "entropy_at_298_K_J_per_mol_K": 624, "strongest_harmonic_infrared_bands_[cm⁻¹,km/mol]": [[370, 137], [568, 280], [1183, 245], [2920, 169], [2999, 288]], "atoms_Å": "Y 0.000 0.000 0.000; O 0.250 -0.061 -2.040; H 0.374 -0.082 -2.982; O 1.065 1.341 1.248; C 2.015 0.949 2.170; C 1.788 1.594 3.527; C 1.997 -0.576 2.320; N 1.923 -1.254 1.019; C 3.137 -1.048 0.238; C 1.665 -2.677 1.201; H 3.023 1.250 1.832; H 1.819 2.680 3.427; H 2.544 1.292 4.256; H 0.802 1.317 3.912; H 2.868 -0.934 2.890; H 1.095 -0.858 2.873; H 3.042 -1.554 -0.723; H 4.020 -1.443 0.760; H 3.287 0.015 0.052; H 2.462 -3.160 1.782; H 1.606 -3.166 0.227; H 0.710 -2.808 1.709; O -1.347 -1.280 1.018; C -2.490 -0.843 1.657; C -2.606 -1.413 3.062; C -2.498 0.687 1.725; N -2.104 1.295 0.447; C -1.888 2.728 0.610; C -3.092 1.040 -0.595; H -3.387 -1.168 1.100; H -3.516 -1.076 3.567; H -1.743 -1.109 3.660; H -2.620 -2.502 3.015; H -1.757 1.005 2.466; H -3.480 1.071 2.044; H -1.086 2.892 1.329; H -1.589 3.164 -0.345; H -2.800 3.236 0.952; H -2.761 1.494 -1.529; H -3.199 -0.032 -0.755; H -4.073 1.456 -0.326"}}, {"species": "Hdmap", "name": "1-dimethylamino-2-propanol", "formula": "C5H13NO", "smiles": "C[C@H](O)CN(C)C", "spin": "singlet"}], "run_times": ["search over shapes, conformers and spins, with the learned potential OrbMol-v2, 4 runs (3 to 58 atoms): 13 to 980 s each on 4 vCPUs (AMD EPYC, Intel Xeon).", "PBE0-D3(BJ) relaxations and vibrations, in the DFT code (58 atoms): 998 s on 32 vCPUs (AMD EPYC).", "single points in four functionals, with PBE0's charges and bond orders, in the DFT code, 2 runs (58 to 61 atoms): 509 to 598 s each on 32 vCPUs (AMD EPYC).", "PBE0-D3(BJ) relaxations and vibrations, in the DFT code (3 atoms): 7 s on 4 vCPUs (AMD EPYC).", "single points in four functionals, with PBE0's charges and bond orders, in the DFT code (3 atoms): 13 s on 4 vCPUs (AMD EPYC).", "PBE0-D3(BJ) relaxations and vibrations, in the DFT code (41 atoms): 1,810 s on 16 vCPUs (Intel Xeon).", "single points in four functionals, with PBE0's charges and bond orders, in the DFT code (41 atoms): 451 s on 16 vCPUs (AMD EPYC).", "PBE0-D3(BJ) relaxations and vibrations, in the DFT code (20 atoms): 37 s on 8 vCPUs (AMD EPYC).", "single points in four functionals, with PBE0's charges and bond orders, in the DFT code (20 atoms): 79 s on 8 vCPUs (AMD EPYC).", "PBE0 single points without and with spin–orbit coupling, in the DFT code, 2 runs (41 to 58 atoms): 53 to 102 s each on 16 vCPUs (AMD EPYC).", "PBE0 single points without and with spin–orbit coupling, in the DFT code, 2 runs (3 to 20 atoms): 3 to 7 s each on 4 vCPUs (AMD EPYC).", "search for the saddle point, with the learned potential OrbMol-v2 (61 atoms): 4,997 s on 4 vCPUs (AMD EPYC).", "PBE0-D3(BJ) saddle search and vibrations, in the DFT code (61 atoms): 1,372 s on 32 vCPUs (AMD EPYC).", "PBE0 single points without and with spin–orbit coupling, in the DFT code (61 atoms): 58 s on 32 vCPUs (AMD EPYC)."]}